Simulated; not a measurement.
{"formula": "ZrTa2B4", "space_group": "Immm", "property": "optical response and colour of a metal", "method": {"name": "r²SCAN", "program": "dft", "known_error": "In our tests on 21 metals, its reflectance near 633 nm missed the measured one by 4 percentage points in the median, but by 19 to 28 in copper, TiN and AuAl₂, and in an earlier test by 38 in VN."}, "notes": ["The spectrum is that of independent particles, without local fields or spin–orbit coupling. The free electrons' damping isn't calculated, but taken as 0.1 eV. The transitions between bands are smeared by 0.1 eV, and their lifetimes, which would smooth peaks and dips, are left out.", "A reflectance is a flat surface's at normal incidence, and the colour is that of its mirror reflection in daylight. They and ε are means over polarisations. The film is free-standing and has that mean ε, and the sunlight is AM1.5G. The sphere is far smaller than the wavelength, and a value for a range is a mean over photon energy.", "The lowest plasmon is taken as the first energy at which ε₁ rises through zero with an ε₂ under 2, or under 5 if that zero is sharp. The strongest peak of energy loss can lie far higher. Over 8 eV ε₁ often grazes zero, so the plasmon can be many eV wide, and another zero could have counted. Its energy hasn't been tested against measurement."], "structure": {"cell": {"a": 3.162, "b": 3.373, "c": 14.168}, "sites": [["Zr", "2a", 0, 0, 0], ["Ta", "4j", 0.5, 0, 0.1865], ["B", "4i", 0, 0, 0.4341], ["B", "4j", 0.5, 0, 0.3647]], "relaxed_in": "r²SCAN", "starting_structure": "a calculated one from the Alexandria database"}, "values": {"unscreened_plasma_energy_of_free_electrons_eV": 4.14, "least_unscreened_plasma_energy_over_polarisations_eV": 3.93, "polarisation_of_plasmon_and_onset": "along a", "lowest_plasmon_eV": 22.7, "interband_onset_eV": null, "reflectance_percent": {"450 nm": 46, "550 nm": 52, "633 nm": 53, "650 nm": 53}, "permittivity_at_633_nm": {"ε1": 2.8, "ε2": 22}, "interband_ε2": {"0.5 eV": 51, "0.75 eV": 39, "1 eV": 37, "1.25 eV": 34, "1.5 eV": 26, "2 eV": 21, "3 eV": 15, "5 eV": 11}, "colour_CIELAB": {"L*": 77, "a*": 0, "b*": 5, "C*": 5}, "sunlight_absorbed_by_an_opaque_piece_percent": 43, "daylight_through_a_10_nm_film_percent": 23, "width_of_hyperbolic_range_eV": 0.0, "absorption_of_a_small_sphere_in_water_um2_per_um3": {"400 to 700 nm": 13, "700 to 1350 nm": 4.8}, "mean_interband_ε2_from_800_to_2500_nm": 36}, "ground_state": {"method": "r²SCAN", "program": "dft", "energy_above_hull_meV_per_atom": 28, "magnetic_order": "none"}, "notes_on_the_results": {"notes": ["The free electrons' plasma energy is 4.14 eV (4.5 along a, 3.9 along b and 4.0 along c). The plasmon is given for light polarised along a, where the crystal conducts best. That polarisation's ε₁ first rises through zero at 1.89 eV, but with an ε₂ of 18 that is too damped to count as a plasmon. The lowest zero that is sharp, or has little loss, is the plasmon at 22.70 eV.", "For light polarised along a, the ε₂ of the transitions between bands is already over 1 at 0.3 eV, the lowest energy that is looked at, so no onset is given. A clear window, in which it stays under 1 just above the plasmon, is looked for only where the plasmon lies under 5 eV.", "At 633 nm, by axis, ε is 0.97 + 18i along a, 7.7 + 23i along b and −0.14 + 23i along c. Depending on the polarisation, it reflects 51% along a, 52% along b and 56% along c, a contrast of 5 points.", "The absorption of a small sphere of it in water has no strong, clear peak between 0.5 and 5 eV, but rises to 43 μm² per μm³ by 5 eV. The sphere's plasmon needs ε₁ near −3.5 and a small ε₂.", "From 5.59 eV to 8 eV, the highest that is looked at, ε₁ is negative for one polarisation and positive for another, and that is the widest of several such stretches. But to count as hyperbolic it has to be larger in size than ε₂ in both, and no such range is 0.05 eV wide. Within that stretch it comes nearest at 6.91 eV, where ε is 1.7 + 9.0i along a, −1.9 + 9.5i along b and 1.4 + 8.2i along c."]}, "run_times": {"this_property": ["r²SCAN single point with independent-particle optics (7 atoms, 800 k-points, 41 empty bands, k·p interpolation between the k-points): 9.7 min on 4 vCPUs (AMD EPYC)."]}}